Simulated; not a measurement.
{"formula": "KNa3Br4", "space_group": "Cmmm", "property": "Bader charges", "method": {"name": "r²SCAN+rVV10, with Bader's analysis of the density", "program": "our DFT code", "known_error": "In our tests on over 100 crystals, our DFT code's and VASP's mean charges of an element differed by 0.01 e in the median, and by about 0.3 e at most, in perchlorates, where our DFT code's match a calculation with all the electrons."}, "notes": ["A Bader charge is not an oxidation state: in a salt it's usually smaller, and in an alloy it also counts how the atoms share the space.", "Our own script averages the atoms' charges, and gives any maximum of the density on a bond between two like atoms of a non-metal or metalloid to those atoms.", "The remaining notes are on the crystal's structure and ground state.", "The gap of a halide in r²SCAN+rVV10 is typically 25 to 35% too narrow, by our tests."], "values": {"mean_charges_e": {"K": 0.82, "Na": 0.88, "Br": -0.86}, "mean_basin_volumes_Å3": {"K": 20.0, "Na": 9.9, "Br": 43.6}}, "structure": {"cell": {"a": 8.62, "b": 12.148, "c": 4.278}, "sites": [["K", "2a", 0, 0, 0], ["Na", "2b", 0.5, 0, 0], ["Na", "4f", 0.25, 0.25, 0.5], ["Br", "4h", 0.2684, 0, 0.5], ["Br", "4i", 0, 0.259, 0]], "relaxed_in": "r²SCAN+rVV10", "starting_structure": "a calculated one from the Alexandria database"}, "ground_state": {"method": "r²SCAN+rVV10", "program": "our DFT code", "energy_above_hull_meV_per_atom": 19, "magnetic_order": "none"}, "run_times": {"this_property": ["Our DFT code, r²SCAN+rVV10 single point with Bader charges (8 atoms, 180 k-points): 14 s on 4 vCPUs (Intel Xeon)."]}}